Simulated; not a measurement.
{"formula": "Zr2Co5GaB2", "space_group": "P4/mbm", "property": "magnetic moments under pressure", "method": {"name": "r²SCAN, from cells of slightly less and more volume with the shape and atoms relaxed, at 0 K", "program": "dft", "known_error": "In our tests of r²SCAN on three strongly magnetic metals, the net moment's fall with pressure was within 12% of the measured one in two of them, but three times too small in YFe₂, and in 29 crystals whose d ln m/d ln V was 1 or more, another meta-GGA found no magnetic order in half, and typically differed by a factor of two in the rest."}, "notes": ["The remaining notes are on the crystal's structure and ground state.", "r²SCAN puts the magnetic metals Cr, Fe and Co too low in energy beside many of their compounds, so one that has been made can seem unstable, most of all where that element is among its competing phases.", "r²SCAN can give a metal moments that are too large, or that the real one lacks, and can choose the wrong order."], "structure": {"cell": {"a": 8.717, "c": 3.024}, "sites": [["Zr", "4g", 0.1769, 0.6769, 0], ["Co", "2c", 0, 0.5, 0.5], ["Co", "8j", 0.0684, 0.2234, 0.5], ["Ga", "2a", 0, 0, 0], ["B", "4g", 0.3812, 0.8812, 0]], "relaxed_in": "r²SCAN", "starting_structure": "a calculated one from the Alexandria database"}, "values": {"log_moment_slope_with_log_volume": 6.71, "hydrostatic_bulk_modulus_GPa": 192}, "ground_state": {"method": "r²SCAN", "program": "dft", "energy_above_hull_meV_per_atom": 33, "magnetic_order": "antiferromagnetic"}, "notes_on_the_results": {"notes": ["With 2% less and more volume (steps of 0.02 in ln V), and the shape and atoms relaxed, in the same magnetic order, the pressure changes by +4.05 and −3.63 GPa, which is a bulk modulus of 192 GPa. Each 1% of volume changes a by 0.42% and c by 0.17%.", "The integral of the spin density's size, which is 0.42 μB per atom, changes by −13.43% when squeezed and by +13.43% when stretched, so d ln m/d ln V is 6.71."]}, "run_times": {"this_property": ["r²SCAN relaxation in a fixed cell, 7 runs (40 atoms, 200 k-points, spin-polarised): from 1.7 min (1 step) to 4.0 min (3 steps) on 16 vCPUs (Intel Xeon), summing to 20 min."]}}